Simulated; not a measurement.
{"formula": "BaClF", "space_group": "P4/nmm", "property": "relaxed structure and ground state", "method": {"name": "vdW-DF2", "program": "VASP 6.6.1", "in_general": "The crystal is relaxed with density functional theory in VASP, a plane-wave PAW code, using vdW-DF2, a nonlocal van der Waals functional, with spin. DFT starts from a learned potential's guess (PET-MAD or PET-OMat) where that lies near the starting structure, and from the starting structure too where the guess goes far. A few collinear magnetic orders are tried wherever a moment survives, and the relaxation keeps the starting symmetry unless such an order lowers it. All this is at 0 K, for perfectly ordered crystals, without zero-point energy, spin–orbit coupling or a Hubbard U. VASP gives the energies, forces and stresses, and our own optimiser moves the atoms and the cell, with the stress corrected for the finite cutoff."}, "structure": {"origin_choice": 2, "cell": {"a": 4.484, "c": 7.423}, "sites": [["Ba", "2c", 0.25, 0.25, 0.2048], ["Cl", "2c", 0.25, 0.25, 0.6466], ["F", "2a", 0.75, 0.25, 0]], "relaxed_in": "vdW-DF2", "starting_structure": "a measured one from the Crystallography Open Database", "before_relaxation": {"space_group": "P4/nmm", "origin_choice": 2, "cell": {"a": 4.394, "c": 7.225}, "sites": [["Ba", "2c", 0.25, 0.25, 0.2049], ["Cl", "2c", 0.25, 0.25, 0.6472], ["F", "2a", 0.75, 0.25, 0]]}}, "values": {"volume_Å3_per_atom": 24.88, "density_g_per_cm3": 4.27, "formation_energy_eV_per_atom": -3.646, "band_gap_eV": 5.41, "least_direct_gap_eV": 5.41, "magnetic_order": "none"}, "measured": ["Measured at an unlisted temperature: a = 4.394 Å and c = 7.225 Å (Sauvage, Acta Crystallographica B, 1974; COD 9013891). The relaxed volume is 7.0% larger. In the measured cell, the relaxed fractional coordinates put every atom within 0.01 Å of its measured place."], "notes_on_the_results": {"notes": ["Relaxed BaClF: space group P4/nmm, 6 atoms in the primitive cell, 24.88 Å³ per atom, 4.27 g/cm³", "Neighbours: Ba has 4 F at 2.71 Å and 5 Cl (1 at 3.28 and 4 at 3.36 Å). Cl has 5 Ba (1 at 3.28 and 4 at 3.36 Å). F has 4 Ba at 2.71 Å.", "Formation energy: −3.646 eV per atom, from bcc Ba (space group Im-3m), Cl₂ molecules and F₂ molecules.", "Magnetism: no moments survive from a start with parallel spins.", "Band gap (vdW-DF2): 5.41 eV, direct, at Γ."]}, "run_times": {"this_calculation": ["VASP, vdW-DF2 single point, 2 runs (6 atoms): 42 s (36 k-points, spin-polarised, light settings) and 71 s (128 k-points) on 16 vCPUs (AMD EPYC).", "The learned potential PET-OMat, finite-difference Hessian to precondition DFT's relaxation (6 atoms): 7 s on 4 vCPUs (AMD EPYC).", "VASP, vdW-DF2 relaxation (6 atoms, 36 k-points, 4 steps): 71 s on 16 vCPUs (AMD EPYC).", "VASP, vdW-DF2 single point with band energies (6 atoms, 75 k-points, bands at 66 k-points): 75 s on 16 vCPUs (AMD EPYC).", "Together these used 70 vCPU-minutes."]}}